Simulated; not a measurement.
{"series": "Mo in place of Si at the dislocations of 3C-SiC", "what_changes": "the dislocation", "about": "These values are gathered from the members' own records, and the series may have further members that aren't given here. A pair of members is compared in the methods that have both. The methods disagree on it if two put it in opposite orders, each by more than any stated margin, and it's otherwise too close to tell if one is within that margin. Signs are counted likewise. A percentage is null where the mean size is within the margin. Agreement between methods doesn't show that they're right.", "quantities": [{"quantity": "the binding energy at the best place found, with the Fermi level at mid-gap unless a note says otherwise, in eV (positive for attraction)", "methods_and_checks": ["Plane-wave PAW DFT, on periodic arrays of dislocations 1 to 4 nm apart. r²SCAN relaxed the structures, and the other methods are single points. This kind of calculation missed its small check against measurements. In Si, r²SCAN binds neutral O 44% and neutral B 90% more strongly than measured, and neutral Au 53% more weakly, though measurements average over sites. A weaker check of sites, mostly against images of nitride alloys, passed with 9 of 10: in eight cases in GaN, AlN and diamond (four from one experiment) r²SCAN puts the solute on the observed side of the core, as its size alone would, and in GaN it picks the dislocation that gathers more Al, but not the one that gathers more Mg. Binding energies in other hosts, and the charge levels, are unchecked."], "members": [{"member": "90° Shockley partial (C core; double period)", "note": "Its charge is 0 at the core and +1 in the perfect crystal.", "r²SCAN": 1.66, "HSE06": 1.3, "dielectric-dependent r²SCAN hybrid": 1.49}, {"member": "90° Shockley partial (Si core; double period)", "note": "Its charge is +1 at the core and +1 in the perfect crystal.", "r²SCAN": 1.04, "HSE06": 0.96, "dielectric-dependent r²SCAN hybrid": 1.02}, {"member": "30° Shockley partial (C core)", "note": "Its charge is 0 at the core and +1 in the perfect crystal. The main value in HSE06 is for another structure at the core, which was relaxed with 2 μB, while r²SCAN's has 0.", "r²SCAN": 1.21, "HSE06": 0.84, "dielectric-dependent r²SCAN hybrid": 1.03}, {"member": "30° Shockley partial (Si core)", "note": "Its charge is +1 at the core and +1 in the perfect crystal.", "r²SCAN": 0.78, "HSE06": 0.75, "dielectric-dependent r²SCAN hybrid": 0.79}, {"member": "Lomer edge dislocation (C core)", "note": "Its charge is 0 at the core and +1 in the perfect crystal. Its record lists doubts.", "r²SCAN": 1.55, "HSE06": 1.46, "dielectric-dependent r²SCAN hybrid": 1.66}, {"member": "Lomer edge dislocation (Si core)", "note": "Its charge is 0 at the core and +1 in the perfect crystal. Its record lists doubts.", "r²SCAN": 1.41, "HSE06": 1.34, "dielectric-dependent r²SCAN hybrid": 1.5}, {"member": "perfect screw dislocation (glide set)", "note": "Its charge is +1 at the core and +1 in the perfect crystal.", "r²SCAN": 1.38, "HSE06": 1.31, "dielectric-dependent r²SCAN hybrid": 1.35}], "agreement": {"margin": 0.03, "all methods": {"on_each_member's_sign": {"agree": 7, "disagree": 0}, "on_each_pair's_order": {"agree": 16, "disagree": 3, "too_close_to_tell": 2}}, "HSE06 against r²SCAN": {"on_each_member's_sign": {"agree": 7, "disagree": 0}, "on_each_pair's_order": {"agree": 16, "disagree": 3, "too_close_to_tell": 2}, "mean_difference": -0.153, "mean_absolute_difference_as_percent_of_the_mean_size": 11.8, "mean_absolute_difference_in_changes_between_members_as_percent_of_their_mean_size": 42.0}, "dielectric-dependent r²SCAN hybrid against r²SCAN": {"on_each_member's_sign": {"agree": 7, "disagree": 0}, "on_each_pair's_order": {"agree": 17, "disagree": 1, "too_close_to_tell": 3}, "mean_difference": -0.0271, "mean_absolute_difference_as_percent_of_the_mean_size": 6.8, "mean_absolute_difference_in_changes_between_members_as_percent_of_their_mean_size": 37.0}}}]}